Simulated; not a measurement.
{"formula": "Cs3Pb2I2Cl5", "space_group": "I4/mmm", "property": "band gap", "method": {"name": "HSE06, without phonons or spin–orbit coupling, but for the values that name the coupling", "program": "dft", "known_error": "In our tests on ten halides of Tl or Pb, HSE06 without spin–orbit coupling missed the measured gap by 0.3 eV on average, either way."}, "notes": ["The change that spin–orbit coupling makes to the gap is from HSE06 made self-consistent with it.", "If this is a halide perovskite, its gap with the coupling is far too narrow: in our tests by 0.5 eV with germanium, and in static cubic cells by 1.1 to 2.1 with tin and 1.5 with lead.", "Coordinates of k are in the reciprocal axes of the conventional cell."], "values": {"band_gap_eV": 2.97, "gap_type": "direct", "valence_top_at": "zone-boundary point k = (0.5, 0.5, 0)", "conduction_bottom_at": "zone-boundary point k = (0.5, 0.5, 0)", "least_direct_gap_eV": 2.97, "band_gap_with_spin_orbit_eV": 1.96, "least_direct_gap_with_spin_orbit_eV": 1.96}, "structure": {"cell": {"a": 5.627, "c": 29.849}, "sites": [["Cs", "2a", 0, 0, 0], ["Cs", "4e", 0, 0, 0.1709], ["Pb", "4e", 0, 0, 0.4052], ["I", "4e", 0, 0, 0.2987], ["Cl", "2b", 0, 0, 0.5], ["Cl", "8g", 0, 0.5, 0.0888]], "relaxed_in": "r²SCAN+rVV10", "starting_structure": "a calculated one from the Alexandria database"}, "ground_state": {"method": "r²SCAN+rVV10", "program": "dft", "energy_above_hull_meV_per_atom": 7, "band_gap_eV": 2.62, "band_gap_with_spin_orbit_eV": 1.63, "magnetic_order": "none"}, "run_times": {"this_property": ["HSE06 single point with band energies, 2 runs (12 atoms): 12 s (9 k-points, bands at 1 k-point) and 17 s (25 k-points, bands at 2 k-points) on 16 vCPUs (AMD EPYC).", "HSE06+SOC single point with band energies (12 atoms, 9 k-points, bands at 1 k-point): 40 s on 16 vCPUs (AMD EPYC).", "Together these used 18 vCPU-minutes."]}}